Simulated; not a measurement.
{"formula": "Ca6Si2NF", "space_group": "Fm-3m", "property": "lattice thermal conductivity", "of": {"temperature_K": 300}, "method": {"name": "harmonic phonons by finite displacements in r²SCAN", "program": "Our DFT code for the forces and phonopy 4.13 for the interpolation, with our own scripts for the force constants and sums", "known_error": "In our tests of r²SCAN, 11 of 136 crystals with a measured structure had an imaginary mode, and in 7 crystals whose lowest mode was at 20i to 73i cm⁻¹, VASP's lay within 9 cm⁻¹ of it."}, "caution": "Some of these results are doubtful; see the notes after them.", "values": {"conductivity_W_per_m_K": null}, "structure": {"cell": {"a": 9.524}, "sites": [["Ca", "24e", 0.2426, 0, 0], ["Si", "8c", 0.25, 0.25, 0.25], ["N", "4a", 0, 0, 0], ["F", "4b", 0.5, 0.5, 0.5]], "relaxed_in": "r²SCAN", "starting_structure": "a calculated one from the Alexandria database"}, "ground_state": {"method": "r²SCAN", "program": "our DFT code", "energy_above_hull_meV_per_atom": 0, "magnetic_order": "none"}, "notes_on_the_results": {"notes": ["No conductivity was calculated, since the Boltzmann equation needs every phonon to be real.", "There are imaginary modes at 2 of the 3 wavevectors that were calculated. The lowest calculated mode is 57i cm⁻¹ at Γ. It has 100% of its kinetic energy on Ca. Ca moves furthest. So the crystal would distort at 0 K, unless zero-point motion prevents it. Heat can make such a structure stable, which harmonic phonons can't show.", "The remaining notes are on the crystal's structure and ground state.", "In r²SCAN, a gap as narrow as this crystal's is often half the real one, or less."]}, "run_times": {"this_property": ["Our DFT code, r²SCAN single point (10 atoms, 6×6×6 k-mesh): 9 s on 4 vCPUs (AMD EPYC).", "Our DFT code, r²SCAN single point, 12 runs: from 10 s (10 atoms, 6×6×6 k-mesh) to 26 s (20 atoms, 108 k-points) on 16 vCPUs (AMD EPYC), summing to 3.9 min.", "Our DFT code, r²SCAN DFPT permittivity and Born charges with their ground state (10 atoms, 6×6×6 k-mesh, 13×13×13 k-mesh for the density and further k-points of its own for the field's response): 49 s on 16 vCPUs (AMD EPYC).", "phonopy, phonon spectrum and thermal properties from given force constants (10 atoms): 2 s on 4 vCPUs (AMD EPYC).", "phonopy, phonon density of states from given force constants (10 atoms): 1 s on 4 vCPUs (AMD EPYC).", "Together these used 76 vCPU-minutes."]}}